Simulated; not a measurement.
{"material": "amorphous Zr₀.₉Al₀.₁O₁.₉₅ on AlGaAs₂", "family": "amorphous insulators on silicon, germanium and other cubic channels", "design": {"channel": "AlGaAs2", "host": "Zr", "guest": "Al", "share": 0.1, "nitrogen": 0}, "what": "band alignment of amorphous Zr₀.₉Al₀.₁O₁.₉₅ and AlGaAs₂(001), as the mean of 10 stacks", "method": "A stack is periodic, with two abrupt interfaces on AlGaAs₂(001), and has no native oxide, interlayer, hydrogen or fixed charge. Both of the channel's faces end in Al and Ga. The insulator has just enough extra anions to take the electrons of the faces' cut bonds. The channel is an unstrained, ordered cell of eight atoms, and not a random alloy. The insulator was melted and quenched between the faces by the learned potential PET-MAD, with every mass set to 25 u, under restraints that keep the channel whole, its back bonds free of anions, the anions apart and the film unpolarised. Then r²SCAN relaxed it for up to about eight steps at one k-point, with the channel's inner planes held, and lined up the two sides by the potentials at their atoms. The insulator's edges are medians over 6 cells of the glass alone, which PET-MAD quenched and r²SCAN relaxed. They are from PBE0 with 1/ε∞ of exact exchange, in one snapshot of PET-MAD's zero-point and 300 K vibrations. The channel's edges are HSE06's at r²SCAN's lattice, with the valence edge raised as spin–orbit coupling raises r²SCAN's. The code is our DFT code, but for the channel's lattice and spin–orbit shift and the glass's ε∞, which are VASP's. The optical permittivity is from r²SCAN in VASP.", "check_against_measurements": {"summary": "This method failed its check, against internal photoemission from one group on 12 channels and photoemission from seven groups on silicon. Between channels, a change in the insulator's conduction edge over the channel's valence edge was 0.68 eV off (root mean square), where 0.5 was allowed and predicting no change gives 0.70. A change of insulator was 0.69 eV off for electrons, against 0.64, and 0.87 for holes, against 0.92. Without silica, both were about twice as far off as predicting no change. Against internal photoemission, the conduction edges of insulators other than silica lay 0.5 eV too low on silicon, on average, and 0.5 eV too high on germanium. Barriers for holes were 0.7 eV too high on average, and Al₂O₃'s and HfO₂'s on silicon 0.9 to 2.3 eV too high. Nine of the alloy channels weren't compared, SiGe among them. The channel's gap, which the barrier for electrons subtracts, is unchecked, as are the density, the permittivity and the bonds.", "properties": {}}, "caveats": ["The potential feels no long-range field, and it sets where the ions near the interface end up, and so the interface's dipole. Melting eight pairs again in r²SCAN moved their mean barriers by up to 0.7 eV, and the standard errors leave that out.", "A stack has a gap if r²SCAN gives it over 0.3 eV at its one k-point. The others are averaged in, and the mean is unsound if they are the majority.", "By our own rule, a cell is partly crystallised if its cations' strongest Bragg peak is over half a perfect crystal's. Glassy ones have 0.15 to 0.4 of it, and some lie between.", "The hybrid's gaps of these glasses can miss those of real films by about 2 eV either way. Silica's is 9.9 eV against a measured 8.9 (Afanas'ev and Stesmans, 2000)."], "percent_of_stacks_with_a_gap": 100.0, "channel_gap_ev": 1.736, "values": {"electron_barrier_ev": 0.97, "hole_barrier_ev": 2.939, "insulator_gap_ev": 5.645, "density_g_cm3": 5.057, "optical_permittivity": 4.309}, "standard_errors_of_sampling": {"electron_barrier_ev": 0.084, "hole_barrier_ev": 0.081, "insulator_gap_ev": 0.057, "density_g_cm3": 0.036, "optical_permittivity": 0.02}, "standard_deviation_between_stacks_ev": 0.234, "with_the_glass_edges_from": {"r2scan": {"electron_barrier_ev": 0.414, "hole_barrier_ev": 2.092}, "hse06": {"electron_barrier_ev": 0.782, "hole_barrier_ev": 2.818}, "dielectric_dependent_pbe0_at_rest": {"electron_barrier_ev": 1.095, "hole_barrier_ev": 3.11}}, "partly_crystallised_but_counted_with_the_rest": {"stacks": "0 of 10", "cells_of_the_glass": "0 of 6"}, "definitions": "The barrier for holes is the channel's valence edge less the insulator's, and that for electrons is the insulator's conduction edge less the channel's. By our own rule, the glass's valence edge passes over one filled level for every 20 anions, which in oxides usually puts it 0.2 to 0.7 eV under the highest, and with nitrogen can put it further. Its conduction edge passes over up to as many empty levels that are spread over fewer than ten atoms.", "run_times": ["r²SCAN and HSE06 on the channel's crystal in our DFT code (8 atoms): 41 s on 16 vCPUs (AMD EPYC).", "melt, quench and vibrations of the glass with PET-MAD, 6 runs (103 atoms): 2,084 to 2,220 s each on 4 vCPUs (AMD EPYC).", "r²SCAN relaxation of the glass in our DFT code, 6 runs (103 atoms): 127 to 911 s each on 16 vCPUs (AMD EPYC, Intel Xeon).", "levels of the glass in our DFT code, once with HSE06 and twice with dielectric-dependent PBE0, 6 runs (103 atoms): 203 to 425 s each on 16 vCPUs (AMD EPYC, Intel Xeon).", "melt and quench of the insulator on the channel with PET-MAD, 10 runs (227 atoms): 588 to 1,374 s each on 16 vCPUs (AMD EPYC, Intel Xeon).", "r²SCAN relaxation of the stack in our DFT code, 10 runs (227 atoms): 173 to 424 s each on 16 vCPUs (AMD EPYC, Intel Xeon)."]}